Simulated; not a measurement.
{"formula": "Y2Au3In5", "space_group": "Cmc2_1", "property": "orbital make-up of the electronic states", "method": {"name": "r²SCAN, with Löwdin's projections of the states", "program": "our DFT code", "known_error": "In our tests on 61 crystals, our DFT code and VASP agreed within 0.05 eV on a centre and 1 point on a share nine times in ten, but another choice of orbitals often changes a share by 10 to 60% of itself, and typically moves a centre by 0.1 eV, or by 0.3 for an early metal's d and 0.7 for a metal's p."}, "notes": ["Our DFT code projects the states on free atoms' orbitals, made orthogonal by Löwdin's method, and our own script averages over energy, so counts and shares are approximate.", "A shell's centre is the mean energy of the middle 80% of its filled states, over all its element's atoms, and its marks are the means around their 10% and 90% points. Its count includes its share of the bonds, so a formally empty shell has one too.", "Energies are from the Fermi level, and states are counted down to −12 eV, or −17 for Y 4d, In 5s and In 5p. A shell may have gaps between its marks, so its centre is a mean and needn't be a level. Weight in a distant band can pull a mark far out, and the centre too.", "Densities of states are of both spins, and are converged to about 5%, except beside narrow peaks and in dips. Those at the Fermi level are averaged over about 0.1 eV, so beside a steep edge they take in its tail.", "The rest of the states lies in shells that aren't named, such as most elements' outer s, or in no orbital, as between the atoms. Most metals' empty p shells aren't projected on, so their neighbours' counts and shares take in part of that weight.", "The d shell of Y is wide enough to take in part of the neighbours' states, so its weight in the filled states and at the Fermi level can be too high.", "These states are calculated without spin–orbit coupling, which would split Au 5d and In 5p."], "structure": {"cell": {"a": 4.506, "b": 26.823, "c": 7.493}, "sites": [["Y", "4a", 0, 0.0218, 0], ["Y", "4a", 0, 0.3251, 0.0486], ["Au", "4a", 0, 0.1087, 0.7533], ["Au", "4a", 0, 0.2749, 0.5499], ["Au", "4a", 0, 0.4551, 0.7765], ["In", "4a", 0, 0.0991, 0.3716], ["In", "4a", 0, 0.2059, 0.2588], ["In", "4a", 0, 0.2077, 0.841], ["In", "4a", 0, 0.3802, 0.5066], ["In", "4a", 0, 0.4474, 0.1603]], "relaxed_in": "r²SCAN", "starting_structure": "a calculated one from the Open Quantum Materials Database"}, "values": {"filled_shells": {"Y 4d": {"electrons_per_atom": 2.1, "centre_eV": -2.45, "lower_mark_eV": -6.6, "upper_mark_eV": -0.3}, "Au 5d": {"electrons_per_atom": 9.5, "centre_eV": -5.3, "lower_mark_eV": -6.2, "upper_mark_eV": -4.3}, "In 5s": {"electrons_per_atom": 1.2, "centre_eV": -5.9, "lower_mark_eV": -8.8, "upper_mark_eV": -1.8}, "In 5p": {"electrons_per_atom": 2.2, "centre_eV": -3.25, "lower_mark_eV": -7.3, "upper_mark_eV": -0.6}}, "states_at_the_fermi_level_per_eV_per_atom": 0.28, "mean_states_per_eV_per_atom_in_ranges_from_the_fermi_level": {"−1.5 to 0 eV": 0.45, "−0.3 to 0 eV": 0.36, "0 to 0.3 eV": 0.25, "0 to 1.5 eV": 0.41}, "shares_at_the_fermi_level_percent": {"In 5p": 40, "Y 4d": 37, "In 5s": 7, "Au 5d": 5, "the rest": 10}, "states_at_the_fermi_level_per_eV_per_atom_of_its_element": {"Y 4d": 0.53, "Au 5d": 0.051, "In 5s": 0.043, "In 5p": 0.23}}, "ground_state": {"method": "r²SCAN", "program": "our DFT code", "energy_above_hull_meV_per_atom": 13, "magnetic_order": "none"}, "notes_on_the_results": {"notes": ["Within 1.5 eV of the Fermi level the density of states, per eV and atom and averaged over about 0.1 eV, is highest (0.74) at the upper end of that range. Within 1.5 eV of the Fermi level it is lowest (0.20) at +0.65 eV."]}, "run_times": {"this_property": ["Our DFT code, r²SCAN single point with density of states (20 atoms, 320 k-points, 2,025-point k-mesh for the density of states): 5.2 min on 16 vCPUs (AMD EPYC)."]}}